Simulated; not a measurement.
{"formula": "Ni(O2)2F2", "space_group": "Pca2_1", "property": "altermagnetism and spin splitting", "method": {"name": "r²SCAN+rVV10", "program": "dft", "known_error": "Its classing of a given order agreed with a second analysis for all 137 antiferromagnets in our tests, so it is as sure as the calculated order and structure."}, "notes": ["These values belong to the calculated collinear order, which may well not be the real one, and another order would have others.", "The remaining notes are on the crystal's structure and ground state.", "Without a U, the gap in r²SCAN+rVV10 of a compound with moments on an open d shell can be several times too narrow.", "r²SCAN+rVV10 can choose the wrong magnetic order, or give one to a crystal that really has none."], "caution": "The crystal's structure or ground state is in some doubt; see the notes after the results.", "structure": {"cell": {"a": 14.265, "b": 4.8, "c": 5.22}, "sites": [["Ni", "4a", 0.205, 0.3173, 0], ["O", "4a", 0.0512, 0.4846, 0.3078], ["O", "4a", 0.1098, 0.5766, 0.1616], ["O", "4a", 0.095, 1.0738, 0.8875], ["O", "4a", 0.081, 1.0071, 0.6669], ["F", "4a", 0.207, 0.0994, 0.3037], ["F", "4a", 0.1981, 0.5219, 0.6872]], "relaxed_in": "r²SCAN+rVV10", "starting_structure": "a calculated one from the Alexandria database"}, "values": {"is_altermagnet": false, "largest_spin_moment_within_a_sphere_μB": 1.39}, "ground_state": {"method": "r²SCAN+rVV10", "program": "dft", "energy_above_hull_meV_per_atom": 130, "magnetic_order": "antiferromagnetic"}, "notes_on_the_results": {"notes": ["In the calculated order, spins are opposed in all of the Ni–Ni pairs at 2.91 Å. The real crystal's pattern can be another.", "It isn't an altermagnet, since a translation takes one spin's atoms to the other's, which makes the two spins' bands the same at every k-point. Of the orders that were searched, the best altermagnet lies 6.1 meV per Ni higher. That compares the best order of each sort on the structure and k-points of the search's rougher runs, and so leaves out what each gains by relaxing.", "The remaining notes are on the crystal's structure and ground state.", "The crystal's relaxation moved far from the starting structure."]}}